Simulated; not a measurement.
{"title": "Diffusion of Sc through Ta, by vacancies", "series": ["Guests in Ta, on the host's site", "Sc in elemental metals, on the host's site"], "method": "Plane-wave PAW DFT in our DFT code, in a neutral periodic cell of the ideal crystal, of fixed size, at 0 K, with no zero-point energy or spin–orbit coupling. The learned potential PET-OMat-S 1.0 proposed starting structures, and gives none of the values. r²SCAN relaxed them with quicker settings: a 2×2×2 k-mesh, a smearing of 0.2 eV, coarser grids, larger cores for a host's late metals, and plane waves that fade out around 390 eV. r²SCAN's energies are single points at those structures, on a 5×5×5 mesh (interpolated from a coarser one) with that cutoff at 390 eV and a search for lower electronic and magnetic states, and are extrapolated from a smearing of 0.1 eV to none. PBEsol, RPBE and optB86b-vdW gave single points on the coarse mesh, with spin only where r²SCAN has moments and with those structures stretched to each one's own lattice, and take r²SCAN's correction for the mesh. Tantalum has 13 valence electrons.", "search": "The potential found 3 forms and tried 19 paths between them. r²SCAN then made 4 relaxations, screened the saddles that could matter by single points, and made 2 climbing-image elastic bands, from bent starts. No saddle's vibrations were calculated. The search allows one vacancy, within 5.2 Å of the guest, and at most one host atom on a wrong site, so it leaves out clusters of vacancies. This is diffusion through the perfect lattice, while in a real film grain boundaries are often much faster.", "definitions": "The migration barrier is the highest saddle of the lowest path found on which the guest can travel without end, over the defect's lowest form. The pair has to travel as a whole, so the vacancy must also get round the guest, or leave it and come back. A binding energy is positive where the two attract. The activation energies are the highest saddle over the lone guest on its site, with and without the cost of making the vacancy, and hold at low temperature while few guests are paired. But where a vacancy costs less than the binding energy, most guests on these sites are paired in equilibrium, so the one with equilibrium vacancies counts from the pair, and equals the migration barrier. Clusters aren't allowed for. A guest that prefers another sort of site has to pay that difference too. A removed host atom joins the host. A relaxation volume is by how much the defect would swell a free crystal, and directions are on the conventional cell's three axes.", "known_errors": "Against measurements, the main method's activation energies were 7% off on average (0.23 eV, and at worst 32% too low, for Pt in Pt) for self-diffusion in 9 metals, and 6% off on average (0.22 eV, and at worst 17% too high, for Al in Zr) for 14 solutes in Ni, W, Ti and Zr. Differences between guests in one host were off by 0.28 eV, which is 74% of their mean size, and 10 of the 11 over 0.3 eV had the right sign. That misses our mark for the differences. The barrier wasn't checked apart from the other terms. In tests, a final mesh 1.6 times as dense moved 9 barriers by 0.01 eV on average (0.4% of their size, and 0.03 eV at most), and 21 vacancies' formation energies by 0.03 eV on average (1.4% of their size, and 0.13 eV at most). Cells of twice the size moved 14 barriers by 0.09 eV on average (3.0% of their size, and 0.39 eV at most), and 12 vacancies' formation energies by 0.07 eV on average (2.3% of their size, and 0.29 eV at most). VASP in our DFT code's place moved 7 barriers by 0.01 eV on average (0.3% of their size, and 0.02 eV at most), and 4 vacancies' formation energies by 0.01 eV on average (0.3% of their size, and 0.02 eV at most). The search can miss a lower path or form. Of 53 routes that a test searched again, twice as hard and with other potentials, 4 ended with a saddle or a resting form over 0.1 eV lower, and 2 with one that much higher, by up to 23% of the barrier. Binding energies are less sure in proportion. The denser mesh moved 7 of them by 0.03 eV on average (9% of their size, and 0.06 eV at most), and the larger cells moved 10 by 0.04 eV (10%, and 0.14 eV at most).", "host": {"name": "Ta", "structure": "body-centred cubic", "space_group": "Im-3m (229)", "r²SCAN lattice constants, Å": [3.305, 3.305, 3.305], "r²SCAN bulk modulus, GPa": 201, "supercell": "108 sites, at least 14.02 Å from their images"}, "values": {"migration barrier, eV": {"r²SCAN": 0.82, "PBEsol": 0.86, "RPBE": 0.75, "optB86b-vdW": 0.83}, "vacancy's formation energy, eV": {"r²SCAN": 3.17, "PBEsol": 3.27, "RPBE": 2.95, "optB86b-vdW": 3.19}, "activation energy with equilibrium vacancies, eV": {"r²SCAN": 3.42, "PBEsol": 3.54, "RPBE": 3.16, "optB86b-vdW": 3.46}, "binding energy of the lowest pair, eV": {"r²SCAN": 0.57, "PBEsol": 0.59, "RPBE": 0.54, "optB86b-vdW": 0.56}, "activation energy at a fixed concentration of vacancies, eV": {"r²SCAN": 0.25, "PBEsol": 0.26, "RPBE": 0.21, "optB86b-vdW": 0.27}, "r²SCAN binding energy of a pair 4.67 Å apart, partly with the quicker settings, eV": 0.15, "the path's highest hop that moves the guest": {"in which": "the guest moves 1.91 Å", "its top over the lowest pair, eV": {"r²SCAN": 0.42, "PBEsol": 0.36, "RPBE": 0.36, "optB86b-vdW": 0.36}}, "directions": "That barrier is for travel in all three dimensions.", "agreement": "r²SCAN, PBEsol, RPBE and optB86b-vdW put the migration barrier from 0.75 to 0.86 eV, a spread of 13% of r²SCAN's value."}, "rates": {"about": "Each is log₁₀ of a rate in s⁻¹, as ν exp(−E/kT) with that functional's energy. ν is 1.9 THz, the frequency in a sine-shaped well of the limiting hop's r²SCAN height, length and mass. That leaves out the entropy and the number of equivalent hops, which can add two or more decades, and an error of 0.1 eV is 0.75 decades at 400 °C.", "one pair's passages over the highest saddle": {"100 °C": {"r²SCAN": 1.2, "PBEsol": 0.7, "RPBE": 2.1, "optB86b-vdW": 1.0}, "400 °C": {"r²SCAN": 6.1, "PBEsol": 5.9, "RPBE": 6.6, "optB86b-vdW": 6.0}, "800 °C": {"r²SCAN": 8.4, "PBEsol": 8.3, "RPBE": 8.7, "optB86b-vdW": 8.4}}, "one guest atom's, with equilibrium vacancies": {"100 °C": {"r²SCAN": -33.8, "PBEsol": -35.5, "RPBE": -30.4, "optB86b-vdW": -34.4}, "400 °C": {"r²SCAN": -13.3, "PBEsol": -14.2, "RPBE": -11.4, "optB86b-vdW": -13.6}, "800 °C": {"r²SCAN": -3.8, "PBEsol": -4.3, "RPBE": -2.6, "optB86b-vdW": -3.9}}}, "the lowest form, in r²SCAN": {"form": "The guest is on a site of Ta, 0.47 Å from its centre. Empty site: Ta (2.4 Å from the guest).", "guest's nearest atoms' distances, Å": {"Ta": [2.87, 2.87, 2.87, 3.03, 3.03, 3.03, 3.04, 3.05, 3.05, 3.29, 3.62, 3.62, 3.62]}, "guest's Bader charge, e": 1.32, "guest's Bader volume, Å³": 11.6, "guest's moment, μB": 0.0, "relaxation volume, Å³": -4.2, "atoms around the guest (x y z from it, Å)": "Ta -2.07 1.40 -1.40; Ta 1.39 -2.08 -1.40; Ta 1.39 1.40 2.08; Ta -1.90 1.40 1.90; Ta -1.90 -1.90 -1.40; Ta 1.40 -1.90 1.90; Ta 3.03 -0.22 0.22; Ta -0.22 3.03 0.22; Ta -0.22 -0.22 -3.03; Ta -1.90 -1.90 1.90"}, "the highest saddle, in r²SCAN": {"on a hop in which": "an atom of Ta moves 2.44 Å", "that atom's nearest atoms' distances, Å": {"Ta": [2.76, 2.79, 2.8, 2.8, 2.81, 2.83, 3.35, 3.37, 3.47, 3.49, 3.5], "Sc": [3.24]}, "guest's nearest atoms' distances, Å": {"Ta": [2.88, 2.89, 2.89, 3.0, 3.02, 3.02, 3.09, 3.12, 3.14, 3.19, 3.24, 3.53, 3.54, 3.54]}, "guest's Bader charge, e": 1.37, "guest's Bader volume, Å³": 11.1, "guest's moment, μB": 0.0, "relaxation volume, Å³": -3.8, "atoms around the guest (x y z from it, Å)": "Ta -1.99 -1.48 1.47; Ta 1.47 2.00 1.47; Ta 1.50 -1.51 -1.96; Ta -1.85 1.85 1.46; Ta 1.45 1.86 -1.89; Ta -1.86 -1.46 -1.89; Ta -0.16 0.16 3.08; Ta 3.11 0.26 -0.20; Ta -0.26 -3.12 -0.20; Ta -1.85 1.84 -1.84; Ta 2.24 -2.25 0.68"}, "path": {"about": "Energies here are r²SCAN's with the quicker settings, over form A, which is the lowest with the final ones. These hops can be repeated without end, and each round advances the guest by 0.95 Å along [1 1 1] on average.", "forms": {"A": {"energy, eV": 0.0, "form": "The guest is on a site of Ta, 0.47 Å from its centre. Empty site: Ta (2.4 Å from the guest)."}, "B": {"energy, eV": 0.42, "form": "The guest is on a site of Ta, 0.08 Å from its centre. Empty site: Ta (4.6 Å from the guest)."}}, "hops": [{"from": "A", "to": "B", "in which": "an atom of Ta moves 2.44 Å", "top, eV": 0.83}, {"from": "B", "to": "A", "in which": "an atom of Ta moves 2.44 Å", "top, eV": 0.83}, {"from": "A", "to": "A", "in which": "the guest moves 1.91 Å", "top, eV": 0.43}]}, "run_times": ["r²SCAN relaxation of the perfect supercell, in our DFT code (108 atoms): 93 s on 16 vCPUs (AMD EPYC).", "r²SCAN single points at the full cutoff, on the fine mesh with a search for lower electronic states, and on the coarse mesh, in our DFT code, 2 runs (107 to 108 atoms): 811 to 995 s each on 16 vCPUs (AMD EPYC).", "single points in PBEsol, RPBE, optB86b-vdW, in our DFT code, 2 runs (107 to 108 atoms): 147 to 170 s each on 8 vCPUs (AMD EPYC).", "relaxations of a reference crystal or molecule in each functional, in our DFT code, 4 runs (1 to 2 atoms): 5 to 11 s each on 8 vCPUs (AMD EPYC).", "a search for forms and paths with the learned potential PET-OMat-S 1.0, which only proposes structures (107 atoms): 161 s on 8 vCPUs (AMD EPYC).", "a stretch of the search for the lowest path, which is many r²SCAN relaxations and elastic bands, in our DFT code (107 atoms): 45 s on one H100.", "r²SCAN single points at the full cutoff, on the fine mesh with a search for lower electronic states, and on the coarse mesh, in our DFT code, 4 runs (107 to 108 atoms): 36 to 44 s each on one H100.", "single points in PBEsol, RPBE, optB86b-vdW, in our DFT code, 2 runs (107 to 108 atoms): 20 to 23 s each on one H100.", "a search for single sites' forms with the learned potential PET-OMat-S 1.0, which only proposes structures, 2 runs (107 to 108 atoms): 43 to 107 s each on 4 vCPUs (AMD EPYC).", "r²SCAN relaxations of one site, in our DFT code, 2 runs (107 to 108 atoms): 90 to 407 s each on 8 vCPUs (AMD EPYC, Intel Xeon Platinum 8259CL)."]}